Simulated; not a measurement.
{"formula": "HoTaO4", "space_group": "C2/c", "property": "electric field gradients and quadrupole couplings", "method": {"name": "r²SCAN", "program": "our DFT code", "known_error": "In our tests on 74 crystals, 83 quadrupole couplings of various elements lay typically 10% from the measured ones, and within 25% four times in five, though small ones can be far off."}, "notes": ["The gradients are for atoms at rest. Vzz is the tensor's principal value of largest size. A coupling is the size of eQVzz/h, for the isotope's tabulated quadrupole moment Q (Stone, IAEA, INDC(NDS)-0833, 2021). A site's number counts its element's sites in the structure's order.", "Spin–orbit coupling is left out, which can move the gradients at and beside Ta. In our tests it moved some heavy elements' by next to nothing, and Bi's in Bi₂Se₃ by over half.", "Any hyperfine field from the 4f moments of Ho is left out.", "The remaining notes are on the crystal's structure and ground state.", "Ho is calculated as trivalent, with its 4f electrons held in the core, so their moment and levels are left out. Its PAW file is pslibrary's, regenerated with an added f projector that was set by agreement with VASP.", "The gap in r²SCAN is usually too narrow, but the 4f levels that are left out, above all Pr's and Tb's, can really lie inside a wide gap, and make the real one narrower still.", "The ground state's values with spin–orbit coupling are our DFT code's without it, plus the changes that VASP finds in r²SCAN, since our DFT code can't add it with our PAW files that hold 4f electrons in the core."], "caution": "Some of these results are doubtful; see the notes after them.", "structure": {"cell": {"a": 6.963, "b": 10.901, "c": 5.048, "beta": 130.83}, "sites": [["Ho", "4e", 0, 0.1312, 0.25], ["Ta", "4e", 0, 0.6026, 0.25], ["O", "8f", 0.1587, 0.2894, 0.6604], ["O", "8f", 0.2442, 0.4687, 0.2133]], "relaxed_in": "r²SCAN", "starting_structure": "a calculated one from the Materials Project"}, "values": {"sites": {"Ho": {"Vzz_1e21_V_per_m2": null}, "Ta": {"Vzz_1e21_V_per_m2": -26.0, "asymmetry": 0.23, "isotope": "181Ta", "quadrupole_coupling_size_MHz": 1992, "highest_NQR_line_MHz": 424}, "O1": {"Vzz_1e21_V_per_m2": -1.2, "asymmetry": 0.87, "Vzz_axis": "at 69° to its shortest bond (to Ta)", "isotope": "17O", "quadrupole_coupling_size_MHz": 0.745, "highest_NQR_line_MHz": 0.201}, "O2": {"Vzz_1e21_V_per_m2": -2.4, "asymmetry": 0.2, "Vzz_axis": "at 90° to its shortest bond (to Ta)", "isotope": "17O", "quadrupole_coupling_size_MHz": 1.48, "highest_NQR_line_MHz": 0.442}}}, "ground_state": {"method": "r²SCAN", "program": "our DFT code", "energy_above_hull_meV_per_atom": 0, "magnetic_order_without_4f_moments": "none"}, "notes_on_the_results": {"notes": ["In 10²¹ V/m², Vzz comes out as +6.86 (asymmetry 0.99) at Ho. That isn't given as a value, since the 4f electrons are frozen as a round shell, which leaves out their own gradient.", "By Löwdin's projections, O1's p orbital along the axis of Vzz holds 1.67 electrons, and the two across it 1.63 each on average; O2's p orbital along the axis of Vzz holds 1.70 electrons, and the two across it 1.65 each on average. These counts move charge from anions to cations, so they compare only between sites with like neighbours, and to about 0.03 electron. In our tests an imbalance of under 0.2 electron followed the gradient poorly.", "Where the asymmetry is near 1, Vzz's sign and axis say little."]}, "run_times": {"this_property": ["Our DFT code, r²SCAN single point with electric field gradients (12 atoms, 288 k-points): 16 s on 4 vCPUs (AMD EPYC).", "Our DFT code, r²SCAN single point (12 atoms, 288 k-points): 21 s on 4 vCPUs (AMD EPYC).", "Together these used 2.5 vCPU-minutes."]}}